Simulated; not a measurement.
{"formula": "Cu2Ge", "space_group": "I4/mmm", "property": "orbital make-up of the electronic states", "method": {"name": "r²SCAN, with Löwdin's projections of the states", "program": "our DFT code", "known_error": "In our tests on 61 crystals, our DFT code and VASP agreed within 0.05 eV on a centre and 1 point on a share nine times in ten, but another choice of orbitals often changes a share by 10 to 60% of itself, and typically moves a centre by 0.1 eV, or by 0.3 for an early metal's d and 0.7 for a metal's p."}, "notes": ["Our DFT code projects the states on free atoms' orbitals, made orthogonal by Löwdin's method, and our own script averages over energy, so counts and shares are approximate.", "A shell's centre is the mean energy of the middle 80% of its filled states, over all its element's atoms, and its marks are the means around their 10% and 90% points. Its count includes its share of the bonds, so a formally empty shell has one too.", "Energies are from the Fermi level, and states are counted down to −12 eV, or −17 for Ge 4s and Ge 4p. A shell may have gaps between its marks, so its centre is a mean and needn't be a level. Weight in a distant band can pull a mark far out, and the centre too.", "Densities of states are of both spins, and are converged to about 5%, except beside narrow peaks and in dips. Those at the Fermi level are averaged over about 0.1 eV, so beside a steep edge they take in its tail.", "The rest of the states lies in shells that aren't named, such as most elements' outer s, or in no orbital, as between the atoms. Most metals' empty p shells aren't projected on, so their neighbours' counts and shares take in part of that weight."], "caution": "The crystal's structure or ground state is in some doubt; see the notes after the results.", "structure": {"cell": {"a": 3.237, "c": 7.543}, "sites": [["Cu", "4e", 0, 0, 0.3301], ["Ge", "2a", 0, 0, 0]], "relaxed_in": "r²SCAN", "starting_structure": "a calculated one from the Alexandria database"}, "values": {"filled_shells": {"Cu 3d": {"electrons_per_atom": 9.7, "centre_eV": -3.54, "lower_mark_eV": -4.8, "upper_mark_eV": -2.4}, "Ge 4s": {"electrons_per_atom": 1.6, "centre_eV": -8.8, "lower_mark_eV": -11.7, "upper_mark_eV": -1.7}, "Ge 4p": {"electrons_per_atom": 3.2, "centre_eV": -4.29, "lower_mark_eV": -7.7, "upper_mark_eV": -0.8}}, "states_at_the_fermi_level_per_eV_per_atom": 0.29, "mean_states_per_eV_per_atom_in_ranges_from_the_fermi_level": {"−1.5 to 0 eV": 0.32, "−0.3 to 0 eV": 0.29, "0 to 0.3 eV": 0.29, "0 to 1.5 eV": 0.26}, "shares_at_the_fermi_level_percent": {"Ge 4p": 44, "Cu 3d": 22, "Ge 4s": 8, "the rest": 25}, "states_at_the_fermi_level_per_eV_per_atom_of_its_element": {"Cu 3d": 0.098, "Ge 4s": 0.068, "Ge 4p": 0.38}}, "ground_state": {"method": "r²SCAN", "program": "our DFT code", "energy_above_hull_meV_per_atom": 116, "magnetic_order": "none"}, "notes_on_the_results": {"notes": ["Within 1.5 eV of the Fermi level the density of states, per eV and atom and averaged over about 0.1 eV, is highest (0.37) at the lower end of that range. Within 1.5 eV of the Fermi level it is lowest (0.24) at +0.70 eV.", "The remaining notes are on the crystal's structure and ground state.", "Another structure of this formula, one from Alexandria in space group P4/nmm, lies 35 meV per atom below the crystal."]}, "run_times": {"this_property": ["Our DFT code, r²SCAN single point with density of states (3 atoms, 12×12×12 k-mesh, 22×22×22 k-mesh for the density of states): 24 s on 4 vCPUs (AMD EPYC)."]}}